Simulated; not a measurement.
{"formula": "C15H12Cl2N2", "space_group": "P-1", "property": "spin–orbit splittings at the band edges", "method": {"name": "r²SCAN with spin–orbit coupling", "program": "dft", "known_error": "In our tests on 11 semiconductors with no atom heavier than tellurium, r²SCAN's split-off energies were typically 5% under the measured ones (in Carrier and Wei, arXiv:cond-mat/0403409), while its gaps are usually too narrow, and its spin splittings have had only one test against measurement (Sakano et al., arXiv:1205.3005)."}, "notes": ["The bands, and so the gap, were made self-consistent with spin–orbit coupling, with no atom moved.", "The crystal has an inversion, which with time reversal keeps every level twofold, so no band's spins are split.", "Coordinates of k are in the reciprocal axes of the conventional cell.", "The remaining notes are on the crystal's structure and ground state.", "In a crystal of molecules, the gap in r²SCAN+rVV10 was typically 35 to 45% narrower than by G₀W₀ in our tests."], "structure": {"cell": {"a": 6.19, "b": 10.031, "c": 10.618, "alpha": 83.29, "beta": 77.44, "gamma": 80.1}, "sites": [["C", "2i", 0.0192, 0.2986, 0.3819], ["C", "2i", 0.033, 0.0421, 0.7465], ["C", "2i", 0.0466, 0.1337, 0.8471], ["C", "2i", 0.0416, 0.185, 0.4686], ["C", "2i", 0.0609, 0.3202, 0.0213], ["C", "2i", 0.1324, 0.7354, 0.9726], ["C", "2i", 0.1411, 0.8286, 0.0574], ["C", "2i", 0.1567, 0.3962, 0.3751], ["C", "2i", 0.1953, 0.1692, 0.55], ["C", "2i", 0.243, 0.1883, 0.8405], ["C", "2i", 0.2477, 0.2811, 0.9278], ["C", "2i", 0.3096, 0.3824, 0.4551], ["C", "2i", 0.3272, 0.2707, 0.5453], ["C", "2i", 0.4263, 0.0335, 0.6828], ["C", "2i", 0.4759, 0.2646, 0.6422], ["H", "2i", 0.0376, 0.9365, 0.7875], ["H", "2i", 0.0613, 0.8932, 0.5285], ["H", "2i", 0.0645, 0.3935, 0.0877], ["H", "2i", 0.102, 0.6895, 0.68], ["H", "2i", 0.1263, 0.9279, 0.2851], ["H", "2i", 0.295, 0.8684, 0.0533], ["H", "2i", 0.3473, 0.7485, 0.4055], ["H", "2i", 0.3996, 0.3241, 0.921], ["H", "2i", 0.4106, 0.4617, 0.4495], ["H", "2i", 0.4325, 0.9444, 0.7521], ["H", "2i", 0.4411, 0.3603, 0.6876], ["H", "2i", 0.4305, 0.9807, 0.3976], ["N", "2i", 0.2193, 0.0483, 0.6342], ["N", "2i", 0.4385, 0.1539, 0.7443], ["Cl", "2i", 0.1344, 0.5398, 0.2672], ["Cl", "2i", 0.371, 0.6823, 0.8579]], "relaxed_in": "r²SCAN+rVV10", "starting_structure": "a measured one from the Crystallography Open Database"}, "values": {"r²SCAN_gap_without_the_coupling_eV": 3.12, "r²SCAN_gap_with_the_coupling_eV": 3.12, "valence_top_at": "near k = (0.52, 0.37, −0.02)", "conduction_bottom_at": "near k = (0.17, −0.08, 0.04)", "valence_spin_splitting_meV": 0, "valence_spin_splitting_coefficient_α_eV_Å": 0, "conduction_spin_splitting_meV": 0, "conduction_spin_splitting_coefficient_α_eV_Å": 0}, "ground_state": {"method": "r²SCAN+rVV10", "program": "dft", "energy_above_hull_meV_per_atom": 295, "magnetic_order": "none"}, "notes_on_the_results": {"notes": ["Without the coupling, neither edge is a threefold level that lies clear of the other bands, so no split-off energy is given."]}, "run_times": {"this_property": ["r²SCAN single point, 2 runs (62 atoms): 5 s (18 k-points) and 21 s (72 k-points) on 16 vCPUs.", "r²SCAN single point with band energies, 3 runs (62 atoms, 18 k-points): from 10 s (bands at 15 k-points) to 17 s (bands at 81 k-points) on 16 vCPUs (AMD EPYC), summing to 41 s.", "r²SCAN+SOC single point with band energies (62 atoms, 18 k-points, with a search for the band edges over many further k-points): 32 s on 16 vCPUs (AMD EPYC).", "Together these used 26 vCPU-minutes."]}}